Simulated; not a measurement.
{"formula": "BaSr3S4", "space_group": "P4/mmm", "property": "lattice thermal conductivity", "of": {"temperature_K": 600}, "method": {"name": "the phonons' Boltzmann equation with three-phonon, four-phonon and isotope scattering, and wave-like tunnelling between branches, on forces from r²SCAN+rVV10", "program": "The DFT code, phono3py 4.13 and FourPhonon 1.3, with our own scripts for the force constants", "known_error": "In our test of r²SCAN near 300 K on 7 crystals with such strongly damped phonons, it was typically a factor of 1.4 from the measured value, and mostly too low."}, "notes": ["Ba and Sr are ordered here on sites with like surroundings, over which a real sample may mix them at random. The conductivity is the ordered model's. Scattering by disorder is left out, so the disordered alloy's may be several times lower, above all where it mixes unlike masses.", "The conductivity is a mean over directions, for the perfect lattice as it is at 0 K, whether or not that survives to this temperature.", "The force constants were fitted to the forces in 90 randomly displaced supercells, with Born charges found by perturbation theory with r²SCAN.", "The strongest bonds set the cubic forces' share, which says little of a loosely held atom.", "The carriers' medians are weighted by the heat that each mode carries, and that of the free path needn't be the product of the other two. These medians follow whichever modes still carry the heat, so more scattering can raise them.", "Branches are counted from the lowest at each wavevector.", "The phonons' mesh has 1,445 wavevectors, and a listed mode's share of the heat is that of all its equivalent wavevectors together. The modes nearest Γ also stand for the longer waves that the mesh misses, so their shares, and those of the lowest frequencies, depend on the mesh.", "Tunnelling between branches is in the conductivity, and is left out of the shares of the heat and of the medians.", "An element's sites are numbered in the order in which the structure lists them.", "Wavevectors q are in the reciprocal axes of the conventional cell.", "The remaining notes are on the crystal's structure and ground state.", "The gap in r²SCAN+rVV10 is typically 20 to 30% too narrow, by our tests."], "caution": "Some of these results are doubtful; see the notes after them.", "structure": {"cell": {"a": 4.333, "c": 12.228}, "sites": [["Ba", "1a", 0, 0, 0], ["Sr", "1b", 0, 0, 0.5], ["Sr", "2h", 0.5, 0.5, 0.2544], ["S", "1c", 0.5, 0.5, 0], ["S", "1d", 0.5, 0.5, 0.5], ["S", "2g", 0, 0, 0.2568]], "relaxed_in": "r²SCAN+rVV10", "starting_structure": "a calculated one from the Open Quantum Materials Database"}, "values": {"conductivity_W_per_m_K": 3.2, "conductivity_by_axis_W_per_m_K": {"a": 3.5, "b": 3.5, "c": 2.5}, "isotopically_pure_conductivity_W_per_m_K": 3.2, "conductivity_in_100_nm_grains_W_per_m_K": 2.1, "conductivity_by_axis_within_one_100_nm_grain_W_per_m_K": {"a": 2.4, "b": 2.4, "c": 1.6}, "frequency_below_which_heat_is_carried_in_100_nm_grains_cm-1": {"50%": 69, "90%": 128}, "percent_of_heat_by_the_lowest_three_branches_in_100_nm_grains": 55, "lattice_thermal_diffusivity_mm2_per_s": 2.2, "isochoric_heat_capacity_MJ_per_m3_K": 1.42, "heat_carriers": {"median_free_path_nm": 22, "median_speed_km_per_s": 2.4, "median_lifetime_ps": 9.4, "percent_of_heat_capacity_that_carries_half_the_heat": 1.3}, "frequency_below_which_heat_is_carried_cm-1": {"50%": 49, "90%": 117}, "percent_of_heat_by_frequency_cm-1": {"0 to 20": 16, "20 to 40": 25, "40 to 60": 17, "60 to 80": 15, "80 to 100": 11, "100 to 120": 7, "120 to 140": 5, "over 140": 4}, "percent_of_heat_by_branch": {"1": 36, "2": 18, "3": 15, "4": 5, "5": 5, "6": 2, "7 to 24": 20}, "modes_that_carry_the_most_heat": [{"branch": 1, "at": "q = (1/17, 0, 0)", "equivalent_wavevectors": 4, "frequency_cm-1": 11, "speed_km_per_s": 2.5, "lifetime_ps": 310, "percent_of_heat": 5.4}, {"branch": 1, "at": "q = (1/17, 1/17, 0)", "equivalent_wavevectors": 4, "frequency_cm-1": 16, "speed_km_per_s": 2.4, "lifetime_ps": 250, "percent_of_heat": 3.5}, {"branch": 1, "at": "q = (1/17, 1/17, 1/5)", "equivalent_wavevectors": 8, "frequency_cm-1": 21, "speed_km_per_s": 2.4, "lifetime_ps": 120, "percent_of_heat": 3.4}, {"branch": 3, "at": "q = (1/17, 0, 0)", "equivalent_wavevectors": 4, "frequency_cm-1": 22, "speed_km_per_s": 4.8, "lifetime_ps": 47, "percent_of_heat": 3.0}, {"branch": 2, "at": "q = (1/17, 1/17, 0)", "equivalent_wavevectors": 4, "frequency_cm-1": 16, "speed_km_per_s": 2.4, "lifetime_ps": 170, "percent_of_heat": 2.5}, {"branch": 2, "at": "q = (0, 0, 1/5)", "equivalent_wavevectors": 2, "frequency_cm-1": 14, "speed_km_per_s": 2.5, "lifetime_ps": 220, "percent_of_heat": 2.3}, {"branch": 1, "at": "q = (0, 0, 1/5)", "equivalent_wavevectors": 2, "frequency_cm-1": 14, "speed_km_per_s": 2.5, "lifetime_ps": 220, "percent_of_heat": 2.3}, {"branch": 1, "at": "q = (2/17, 1/17, 0)", "equivalent_wavevectors": 8, "frequency_cm-1": 25, "speed_km_per_s": 2.4, "lifetime_ps": 97, "percent_of_heat": 2.2}], "heat_capacity_weighted_anharmonic_linewidth_percent_of_frequency": 5.0, "that_linewidth_without_four_phonon_scattering_percent": 2.3, "cubic_forces_at_classical_thermal_displacements_percent_of_harmonic": 25, "four_phonon_percent_of_heat_carrying_phonons_scattering": 13, "tunnelling_percent_of_conductivity": 5}, "ground_state": {"method": "r²SCAN+rVV10", "program": "dft", "energy_above_hull_meV_per_atom": 23, "magnetic_order": "none"}, "notes_on_the_results": {"notes": ["The conductivity would be 17% higher without four-phonon scattering, and unchanged in the relaxation-time approximation.", "Our own correction for the longest sound waves, which phono3py's mesh samples poorly, gives 10% of the conductivity.", "The grains' walls are taken to scatter every phonon. The conductivity in grains includes 0.15 W/(m K) of tunnelling, which was calculated again with the walls' scattering added to the modes' widths. The values by axis within one grain include tunnelling.", "Tunnelling isn't calculated again for the mean values without four-phonon scattering and with one isotope of each element, but is held at 0.15 W/(m K).", "By the fitted force constants, the lowest optical mode at Γ is 54 cm⁻¹, moving the atoms mostly perpendicular to c, with 51% of its kinetic energy on Ba, 31% on Sr (27% on Sr1) and 18% on S; and the lowest mode of the waves that double the cell, at Z, is 32 cm⁻¹, moving the atoms mostly perpendicular to c, with 56% of its kinetic energy on Ba, 25% on Sr (25% on Sr2) and 20% on S (12% on S1). Under 40 cm⁻¹ the fit can be off by tens of cm⁻¹, and can hide a weak instability. A mode can be low because its atoms are heavy, so these shares needn't show which atom is held most loosely.", "At 600 K its phonons are strongly damped. Heat then also shifts their frequencies, which is left out, and can change the value by a third or more.", "A separate calculation of its harmonic spectrum, by frozen waves, found no imaginary mode at its own wavevectors.", "The remaining notes are on the crystal's structure and ground state.", "Another structure of this formula, one from Alexandria in space group Cmmm, lies 7 meV per atom below the crystal."]}, "run_times": {"this_property": ["Drawing of randomly displaced supercells: 1 s on 4 vCPUs (Intel Xeon).", "r²SCAN+rVV10 single point, 94 runs: from 4 s (24 atoms, 12 k-points) to 30 s (40 atoms, 18 k-points) on 16 vCPUs, summing to 15 min.", "r²SCAN DFPT permittivity and Born charges with their ground state (8 atoms, 100 k-points, further k-points of its own for the field's response): 16 s on 16 vCPUs (Intel Xeon).", "phono3py and FourPhonon, phonon Boltzmann transport with three-phonon scattering and randomly sampled four-phonon processes, after a fit of force constants to given forces (8 atoms, 1,445 three-phonon q-points): 3.4 min on 16 vCPUs (AMD EPYC).", "Together these used 5.0 vCPU-hours."]}}